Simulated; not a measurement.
{"title": "Ga dissolved in NiSi₂", "series": ["Ga in silicides, between the sites", "Ga in silicides, on a metal's site", "Ga in silicides, on a non-metal's site", "Guests in NiSi₂, between the sites", "Guests in NiSi₂, on the Ni site", "Guests in NiSi₂, on the Si site"], "method": "Plane-wave PAW DFT in our DFT code, in a neutral periodic cell of the ideal crystal, of fixed size, at 0 K, with no zero-point energy or spin–orbit coupling. The learned potential PET-MAD-S 1.6 proposed starting structures, and gives none of the values. r²SCAN relaxed them with quicker settings: a 2×2×2 k-mesh, a smearing of 0.2 eV, coarser grids, larger cores for a host's late metals, and plane waves that fade out around 390 eV. r²SCAN's energies are single points at those structures, on a 5×5×5 mesh (interpolated from a coarser one) with that cutoff at 510 eV and a search for lower electronic and magnetic states, and are extrapolated from a smearing of 0.1 eV to none. PBEsol, RPBE and optB86b-vdW gave single points on the coarse mesh, with spin only where r²SCAN has moments and with those structures stretched to each one's own lattice, and take r²SCAN's correction for the mesh.", "definitions": "A solution energy is that of putting one guest atom in the crystal, and is positive where that costs energy. The guest comes from orthorhombic (α) Ga. A removed host atom goes to a reservoir at either of two limits. Each is where the host meets that pure element (face-centred cubic Ni; diamond-cubic Si) or, if that comes first, where the other element's vacancies cost nothing. Each method has its own limits, which are named as in r²SCAN. These are outer bounds, which ignore antisites, the host's other compounds and any that the guest would form. A relaxation volume is by how much the defect would swell a free crystal, from the cell's pressure. The strain energy is roughly what that swelling would take off the solution energy, and hasn't been taken off. A route's highest saddle includes the making of any vacancy, and so is its activation energy in equilibrium, along its easiest direction. Routes and sites that aren't listed aren't compared, and may be lower.", "known_errors": "These solution energies haven't been checked against measurements. Interstitials' barriers in compounds haven't been checked against measurements. In compounds, activation energies were on average 51% off the measured ones, and 9 of 10 were too high. That misses our mark for the values. In tests, a final mesh 1.6 times as dense moved 9 solution energies by 0.03 eV on average (0.9% of their size, and 0.06 eV at most). Cells of twice the size moved 15 solution energies by 0.05 eV on average (1.4% of their size, and 0.19 eV at most). VASP in our DFT code's place moved 9 solution energies by 0.01 eV on average (0.3% of their size, and 0.03 eV at most).", "doubts": ["Some of these results are doubtful; see the notes after them."], "host": {"name": "NiSi₂", "structure": "fluorite", "space_group": "Fm-3m (225)", "r²SCAN lattice constants, Å": [5.386, 5.386, 5.386], "r²SCAN bulk modulus, GPa": 161, "supercell": "192 sites, at least 15.23 Å from their images", "formation energy, eV per atom": {"r²SCAN": -0.35, "PBEsol": -0.45, "RPBE": -0.31, "optB86b-vdW": -0.33}, "r²SCAN mean Bader charges, e": {"Ni": -0.97, "Si": 0.49}, "r²SCAN chemical potentials, in eV from the pure elements'": {"Ni-rich (where Si vacancies cost nothing)": {"Ni": -0.71, "Si": -0.17}, "Si-rich": {"Ni": -1.05, "Si": 0.0}}}, "sites": {"on the Ni site": {"solution energy, eV": {"against pure Ni": {"r²SCAN": 3.74, "PBEsol": 3.44, "RPBE": 3.16, "optB86b-vdW": 3.24}, "Ni-rich (where Si vacancies cost nothing)": {"r²SCAN": 3.02, "PBEsol": 3.44, "RPBE": 3.16, "optB86b-vdW": 3.24}, "Si-rich": {"r²SCAN": 2.69, "PBEsol": 2.09, "RPBE": 2.22, "optB86b-vdW": 2.26}}, "agreement": "r²SCAN, PBEsol, RPBE and optB86b-vdW put its value against pure Ni from 3.16 to 3.74 eV, a spread of 16% of r²SCAN's value.", "in r²SCAN": {"guest's nearest atoms' distances, Å": {"Si": [2.48, 2.48, 2.48, 2.48, 2.48, 2.48, 2.48, 2.48]}, "guest's Bader charge, e": 0.05, "guest's Bader volume, Å³": 13.2, "guest's moment, μB": 0.0, "relaxation volume, Å³": 14.7, "those distances in the perfect crystal, Å": {"Si": [2.33, 2.33, 2.33, 2.33, 2.33, 2.33, 2.33, 2.33]}, "guest's distance from the site, Å": 0.0, "largest move of a host atom, Å": 0.15, "strain energy of the fixed cell, eV": 0.04, "atoms around the guest (x y z from it, Å)": "Si 1.43 1.43 1.43; Si -1.43 -1.43 -1.43; Si 1.43 -1.43 1.43; Si -1.43 -1.43 1.43; Si 1.43 -1.43 -1.43; Si -1.43 1.43 1.43; Si 1.43 1.43 -1.43; Si -1.43 1.43 -1.43"}}, "on the Si site": {"solution energy, eV": {"against pure Si": {"r²SCAN": -0.37, "PBEsol": -0.15, "RPBE": -0.18, "optB86b-vdW": -0.23}, "Ni-rich (where Si vacancies cost nothing)": {"r²SCAN": -0.54, "PBEsol": -0.83, "RPBE": -0.65, "optB86b-vdW": -0.73}, "Si-rich": {"r²SCAN": -0.37, "PBEsol": -0.15, "RPBE": -0.18, "optB86b-vdW": -0.23}}, "agreement": "r²SCAN, PBEsol, RPBE and optB86b-vdW put its value against pure Si from -0.37 to -0.15 eV, a spread of 59% of r²SCAN's value.", "in r²SCAN": {"guest's nearest atoms' distances, Å": {"Ni": [2.4, 2.4, 2.4, 2.4], "Si": [2.69, 2.69, 2.69, 2.69, 2.69, 2.69]}, "guest's Bader charge, e": 0.5, "guest's Bader volume, Å³": 12.6, "guest's moment, μB": 0.0, "relaxation volume, Å³": 0.8, "those distances in the perfect crystal, Å": {"Ni": [2.33, 2.33, 2.33, 2.33], "Si": [2.69, 2.69, 2.69, 2.69, 2.69, 2.69]}, "guest's distance from the site, Å": 0.0, "largest move of a host atom, Å": 0.07, "strain energy of the fixed cell, eV": 0.0, "atoms around the guest (x y z from it, Å)": "Ni -1.39 1.39 1.39; Ni -1.39 -1.39 -1.39; Ni 1.39 -1.39 1.39; Ni 1.39 1.39 -1.39; Si 0.00 0.00 -2.69; Si -2.69 0.00 0.00; Si 0.00 -2.69 0.00; Si 2.69 0.00 0.00; Si 0.00 2.69 0.00; Si 0.00 0.00 2.69"}}, "added, as an interstitial": {"solution energy, eV": {"r²SCAN": 4.3, "PBEsol": 3.67, "RPBE": 3.46, "optB86b-vdW": 3.64}, "agreement": "r²SCAN, PBEsol, RPBE and optB86b-vdW put it from 3.46 to 4.30 eV, a spread of 20% of r²SCAN's value.", "in r²SCAN": {"form": "The guest is on a site of Si, 0.01 Å from its centre. An atom of Si (4.1 Å from the guest) lies off the sites, 2.24 Å from an atom of Si.", "guest's nearest atoms' distances, Å": {"Ni": [2.39, 2.39, 2.45, 2.47], "Si": [2.54, 2.68, 2.7, 2.7, 2.72, 2.72]}, "guest's Bader charge, e": 0.46, "guest's Bader volume, Å³": 12.8, "guest's moment, μB": 0.0, "relaxation volume, Å³": 19.8, "atoms around the guest (x y z from it, Å)": "Ni -1.39 1.38 1.37; Ni 1.38 -1.39 1.37; Ni -1.41 -1.41 -1.42; Ni 1.49 1.49 -1.28; Si 0.23 0.23 -2.52; Si 0.00 0.00 2.68; Si -2.70 0.00 -0.02; Si 0.00 -2.70 -0.02; Si 0.01 2.72 0.02; Si 2.72 0.01 0.03", "strain energy of the fixed cell, eV": 0.08}}}, "compared": {"Ni-rich (where Si vacancies cost nothing)": {"lowest of these sites": {"r²SCAN": "Si site", "PBEsol": "Si site", "RPBE": "Si site", "optB86b-vdW": "Si site"}, "each route's highest saddle over the guest on its lowest site, eV": {"as an interstitial": {"r²SCAN": 6.24, "PBEsol": 5.81, "RPBE": 5.46, "optB86b-vdW": 5.65}, "by Si vacancies": {"r²SCAN": 1.44, "PBEsol": 1.35, "RPBE": 1.39, "optB86b-vdW": 1.32}}, "lowest of these routes": {"r²SCAN": "by Si vacancies", "PBEsol": "by Si vacancies", "RPBE": "by Si vacancies", "optB86b-vdW": "by Si vacancies"}}, "Si-rich": {"lowest of these sites": {"r²SCAN": "Si site", "PBEsol": "Si site", "RPBE": "Si site", "optB86b-vdW": "Si site"}, "each route's highest saddle over the guest on its lowest site, eV": {"as an interstitial": {"r²SCAN": 6.07, "PBEsol": 5.13, "RPBE": 4.99, "optB86b-vdW": 5.16}, "by Si vacancies": {"r²SCAN": 1.61, "PBEsol": 2.02, "RPBE": 1.86, "optB86b-vdW": 1.81}}, "lowest of these routes": {"r²SCAN": "by Si vacancies", "PBEsol": "by Si vacancies", "RPBE": "by Si vacancies", "optB86b-vdW": "by Si vacancies"}}}, "notes_on_the_results": {"doubts": ["The route by Si vacancies has doubts, which its own record lists."]}, "run_times": ["r²SCAN relaxation of the perfect supercell, in our DFT code (192 atoms): 103 s on 16 vCPUs (AMD EPYC).", "r²SCAN single points at the full cutoff, on the fine mesh with a search for lower electronic states, and on the coarse mesh, in our DFT code, 6 runs (192 to 193 atoms): 64 to 99 s each on one H100.", "single points in PBEsol, RPBE, optB86b-vdW, in our DFT code, 4 runs (192 to 193 atoms): 13 to 36 s each on one H100.", "relaxations of a reference crystal or molecule in each functional, in our DFT code, 8 runs (1 to 8 atoms): 6 to 79 s each on 8 vCPUs (AMD EPYC).", "a search for single sites' forms with the learned potential PET-MAD-S 1.6, which only proposes structures, 2 runs (192 atoms): 189 to 218 s each on 8 vCPUs (Intel Xeon).", "r²SCAN relaxations of one site, in our DFT code, 2 runs (192 atoms): 126 to 175 s each on 8 vCPUs (AMD EPYC 9755, Intel Xeon 6975P-C).", "a search for forms and paths with the learned potential PET-MAD-S 1.6, which only proposes structures, 2 runs (193 atoms): 3,591 to 5,112 s each on 16 vCPUs (AMD EPYC, Intel Xeon).", "a stretch of the search for the lowest path, which is many r²SCAN relaxations and elastic bands, in our DFT code (193 atoms): 733 s on one H100."]}